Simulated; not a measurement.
{"material": "amorphous SiO₂/largely crystalline HfO₂ with an oxide layer of Te", "family": "dipole layers between amorphous silica and largely crystalline hafnia", "design": {"dopant": "Te", "codopant": null, "share": 50}, "added_cations_1e14_per_cm2": {"Te": 7.26}, "method": "Learned potentials made this structure. NEP89 quenched the two films, and PET-MAD relaxed them, and then, with every mass set to 25 u, melted the middle of the stack at 5000 K, held it at 3200 K for 4.5 ps, cooled it to 1400 K in 9 ps and then to 100 K, and relaxed it. r²SCAN at 500 eV (PAW, Γ point, dipole correction) then relaxed it for up to 12 steps, towards 0.12 eV/Å. Atoms tagged 0 stayed where the potentials put them, and those tagged 2 moved as one body. The undoped stacks' and crystalline oxides' values were calculated beforehand in the DFT code, with the same PAW files. A threshold shift is the vacuum step of a blank, which is the same stack with a layer of HfO₂, less this stack's.", "check_against_measurements": "This method missed its check: for six elements, differences between mean shifts were 0.32 V off, where 0.25 was allowed and predicting no change gives 0.44. That supports a large change's direction, and not its size. The other quantities are unchecked. No measured shift was compared for Te.", "limits": "There is no silicon channel, gate metal or fixed charge, and the layer was put at the interface by hand. The potentials have no explicit long-range electrostatics. PET-MAD's energies favour large dipoles more than r²SCAN's do, so it probably exaggerates differences between layers. The slab's free faces can set its gap. The melt's height is fixed by an assumed volume for each oxide, which the added thickness mostly repeats.", "note": "This is one small glass. Its step scatters from glass to glass by 0.6 to 1.2 V, depending on the layer, so only the mean of many is a prediction. A state's shares are as the DFT code divides it among the atoms, and another division would give other shares.", "zero_of_the_shifts": "The blank only adds HfO₂ to HfO₂, which should shift nothing, yet its vacuum step lies 0.26 ± 0.05 V from that of the stack with no layer, for an unknown cause. So the zero of these shifts is unsure by about that much, and those from the blank were mostly more negative than the measured ones.", "threshold_shift_of_all_cells_V": {"mean": -0.907, "standard_error": 0.072, "cells": 128, "mean_from_the_stack_with_no_layer": -0.642}, "r2SCAN": {"vacuum_step_hafnia_less_silica_eV": -1.593, "slab_gap_eV": 2.965, "highest_filled_state_shares": {"Si": 0.0, "O": 0.75, "Hf": 0.04, "Te": 0.21}, "lowest_empty_state_shares": {"Si": 0.0, "O": 0.4, "Hf": 0.05, "Te": 0.54}, "threshold_shift_V": -0.012, "largest_force_left_eV_per_angstrom": 0.592, "dopants": {"Te": {"effective_coordination_number": 3.29, "oxygen_bond_angstrom": 1.918, "share_of_its_oxygens_on_Si": 0.17, "share_of_its_oxygens_on_Hf": 0.62}}, "Si_O_Si_bridges": 46, "oxygens_on_one_Si": 5, "O_O_bonds": 0}, "structure_from_the_learned_potentials": {"cell_angstrom": [10.5, 10.5, 30.0], "elements": "Si Si O O Si O O Si O Si Si Si O O O O Si Si O O O O Si O O O O O Si O Si O O O O O Si O Si O Si O O O O O O O O O Si O Si Si Si Si O Si O O O O O Si Si O O O O O O Si O Hf O Hf O O O O O O O O O Hf O Hf Hf O O O O O O Hf Hf O Hf Hf O O O O O O Hf Hf O Hf Hf Hf O O Hf O Hf O O Hf O Hf O O Hf Hf O Hf O O O O O O Hf O O O O Hf O Hf O O O Te O Te Te Te O O O Te Te O O O O O O Te O O Te O O O", "tags": "011000010001101000101101010110100101011010111000000101110001111011010101222121111121211212211212111121122221112122212222222212112221112211221111111111111111111111111111", "positions_angstrom": [[4.136, 7.156, 6.338], [7.659, 10.144, 12.443], [7.71, 2.059, 10.672], [8.192, 3.64, 8.656], [0.783, 10.255, 5.99], [3.46, 0.611, 9.022], [5.888, 6.121, 8.556], [4.248, 6.467, 11.76], [10.328, 5.417, 7.935], [1.398, 2.364, 6.483], [1.23, 7.497, 5.909], [7.538, 5.799, 11.984], [8.744, 9.579, 11.359], [1.045, 3.868, 6.059], [2.715, 2.855, 10.139], [9.166, 0.664, 8.855], [3.33, 0.616, 7.414], [4.938, 7.411, 8.953], [8.294, 3.98, 17.604], [4.761, 0.127, 6.875], [6.71, 2.699, 12.981], [8.416, 5.624, 13.371], [5.347, 4.935, 7.534], [3.037, 0.761, 11.786], [4.253, 4.158, 8.443], [7.198, 8.854, 13.334], [7.31, 9.97, 7.091], [1.16, 6.248, 9.939], [9.27, 8.088, 10.929], [4.71, 5.647, 6.219], [8.528, 3.346, 10.174], [0.608, 2.029, 7.864], [0.932, 1.259, 5.354], [1.065, 0.76, 10.119], [3.703, 7.352, 7.897], [4.419, 7.69, 13.013], [5.804, 9.42, 7.159], [5.192, 2.637, 10.661], [9.845, 4.79, 13.493], [8.168, 1.87, 6.709], [10.453, 1.568, 9.262], [9.794, 10.191, 6.586], [8.401, 0.755, 13.406], [6.311, 0.357, 11.84], [4.103, 4.963, 11.028], [0.265, 6.257, 5.466], [1.03, 7.616, 7.538], [5.348, 8.243, 6.091], [2.071, 10.156, 7.008], [5.714, 8.797, 8.663], [7.937, 3.423, 7.083], [10.069, 2.852, 10.185], [8.584, 0.428, 7.333], [2.62, 1.236, 10.263], [4.094, 3.723, 10.039], [1.117, 6.43, 11.561], [6.418, 3.913, 6.906], [10.377, 4.962, 6.372], [2.784, 7.264, 5.481], [4.531, 7.438, 10.483], [0.104, 7.721, 11.801], [8.03, 4.592, 11.036], [9.419, 3.21, 13.268], [0.256, 6.779, 8.703], [6.364, 1.967, 11.536], [8.008, 7.14, 11.24], [2.973, 2.084, 6.785], [9.646, 7.802, 9.357], [0.846, 8.879, 5.139], [0.35, 5.18, 12.285], [8.918, 4.305, 6.128], [8.122, 2.34, 13.777], [3.45, 0.252, 24.797], [10.07, 7.249, 23.334], [5.936, 2.0, 23.034], [8.443, 5.531, 20.76], [5.934, 5.499, 23.041], [4.698, 5.505, 19.361], [4.411, 1.988, 19.236], [7.22, 3.885, 20.682], [9.82, 5.475, 19.347], [0.015, 5.08, 14.933], [0.685, 8.998, 23.041], [2.251, 7.168, 15.748], [0.682, 5.5, 23.047], [0.515, 7.153, 19.419], [9.812, 0.306, 21.033], [2.157, 2.0, 24.426], [5.792, 0.273, 19.508], [8.699, 3.748, 24.802], [8.659, 2.005, 22.838], [1.739, 8.904, 19.194], [9.734, 8.889, 19.248], [3.412, 2.007, 22.842], [7.296, 0.301, 21.01], [10.07, 3.75, 23.331], [3.068, 2.003, 20.737], [5.672, 4.155, 17.279], [0.609, 3.789, 19.507], [8.334, 2.056, 20.68], [5.935, 8.999, 23.038], [6.926, 9.045, 19.282], [9.782, 3.685, 21.187], [3.411, 8.998, 22.845], [3.448, 3.749, 24.8], [8.657, 5.499, 22.846], [2.156, 5.498, 24.43], [5.758, 7.338, 19.472], [0.993, 9.826, 16.78], [8.354, 8.99, 20.731], [2.156, 8.998, 24.429], [3.114, 8.921, 20.772], [8.699, 0.252, 24.792], [8.697, 7.249, 24.804], [7.405, 8.998, 24.426], [9.796, 7.251, 21.195], [10.073, 0.25, 23.325], [6.257, 3.748, 24.852], [3.407, 5.499, 22.844], [7.407, 2.0, 24.422], [3.447, 7.249, 24.799], [4.823, 0.25, 23.328], [6.26, 0.251, 24.852], [1.007, 3.748, 24.858], [3.188, 5.487, 20.696], [7.405, 5.498, 24.429], [1.832, 5.446, 18.937], [5.62, 3.594, 19.39], [1.01, 0.25, 24.852], [1.007, 7.252, 24.861], [6.257, 7.25, 24.854], [9.543, 2.289, 19.014], [4.493, 0.216, 21.163], [2.003, 7.148, 20.896], [4.819, 3.749, 23.326], [8.659, 8.996, 22.844], [4.523, 3.687, 21.168], [0.283, 6.958, 17.258], [0.685, 2.001, 23.038], [4.82, 7.247, 23.328], [1.896, 9.693, 13.944], [1.48, 5.29, 16.305], [7.245, 7.172, 20.923], [1.947, 0.166, 20.9], [5.508, 0.032, 17.43], [9.336, 2.516, 17.009], [5.136, 9.248, 15.087], [7.092, 5.305, 16.949], [1.751, 0.86, 13.278], [0.687, 8.304, 15.813], [6.922, 1.943, 19.137], [7.99, 2.689, 15.347], [2.906, 3.784, 16.891], [4.406, 9.099, 16.952], [5.865, 7.768, 14.161], [5.483, 7.535, 17.302], [2.854, 1.797, 14.603], [0.331, 3.702, 17.253], [2.754, 4.762, 14.572], [5.964, 5.955, 12.335], [4.387, 8.964, 19.198], [3.793, 3.395, 15.295], [7.225, 5.985, 18.702], [2.017, 3.833, 20.996], [0.592, 0.018, 19.398], [4.534, 7.311, 21.189], [1.646, 2.047, 19.288], [2.6, 6.589, 12.095]]}, "structure_after_r2SCAN": {"cell_angstrom": [10.5, 10.5, 30.0], "elements": "Si Si O O Si O O Si O Si Si Si O O O O Si Si O O O O Si O O O O O Si O Si O O O O O Si O Si O Si O O O O O O O O O Si O Si Si Si Si O Si O O O O O Si Si O O O O O O Si O Hf O Hf O O O O O O O O O Hf O Hf Hf O O O O O O Hf Hf O Hf Hf O O O O O O Hf Hf O Hf Hf Hf O O Hf O Hf O O Hf O Hf O O Hf Hf O Hf O O O O O O Hf O O O O Hf O Hf O O O Te O Te Te Te O O O Te Te O O O O O O Te O O Te O O O", "tags": "011000010001101000101101010110100101011010111000000101110001111011010101222121111121211212211212111121122221112122212222222212112221112211221111111111111111111111111111", "positions_angstrom": [[4.136, 7.156, 6.338], [7.574, 10.075, 12.396], [7.698, 2.016, 10.629], [8.192, 3.64, 8.656], [0.783, 10.255, 5.99], [3.46, 0.611, 9.022], [5.888, 6.121, 8.556], [4.208, 6.393, 11.734], [10.328, 5.417, 7.935], [1.398, 2.364, 6.483], [1.23, 7.497, 5.909], [7.527, 5.756, 11.946], [8.728, 9.537, 11.373], [1.045, 3.868, 6.059], [2.676, 2.82, 10.138], [9.166, 0.664, 8.855], [3.33, 0.616, 7.414], [4.938, 7.411, 8.953], [7.461, 3.413, 17.56], [4.761, 0.127, 6.875], [6.577, 2.634, 12.859], [8.36, 5.561, 13.35], [5.347, 4.935, 7.534], [2.971, 0.682, 11.784], [4.253, 4.158, 8.443], [7.092, 8.813, 13.307], [7.31, 9.97, 7.091], [1.137, 6.223, 9.938], [9.264, 8.06, 10.923], [4.71, 5.647, 6.219], [8.527, 3.306, 10.161], [0.608, 2.029, 7.864], [0.932, 1.259, 5.354], [1.054, 0.708, 10.081], [3.703, 7.352, 7.897], [4.361, 7.507, 13.057], [5.804, 9.42, 7.159], [5.159, 2.548, 10.526], [9.753, 4.671, 13.449], [8.168, 1.87, 6.709], [10.457, 1.554, 9.255], [9.794, 10.191, 6.586], [8.265, 0.693, 13.388], [6.264, 0.275, 11.713], [4.115, 4.885, 11.026], [0.265, 6.257, 5.466], [1.03, 7.616, 7.538], [5.348, 8.243, 6.091], [2.071, 10.156, 7.008], [5.714, 8.797, 8.663], [7.937, 3.423, 7.083], [10.069, 2.825, 10.191], [8.584, 0.428, 7.333], [2.602, 1.196, 10.27], [4.062, 3.671, 10.008], [1.069, 6.365, 11.56], [6.418, 3.913, 6.906], [10.377, 4.962, 6.372], [2.784, 7.264, 5.481], [4.504, 7.399, 10.482], [0.095, 7.691, 11.803], [8.014, 4.552, 11.008], [9.292, 3.118, 13.135], [0.256, 6.779, 8.703], [6.306, 1.885, 11.415], [8.01, 7.102, 11.221], [2.973, 2.084, 6.785], [9.648, 7.802, 9.353], [0.846, 8.879, 5.139], [0.274, 5.136, 12.28], [8.918, 4.305, 6.128], [7.983, 2.29, 13.635], [2.612, -0.242, 24.671], [9.232, 6.756, 23.207], [5.098, 1.507, 22.907], [7.632, 5.055, 20.633], [5.096, 5.006, 22.914], [3.904, 5.013, 19.207], [3.604, 1.512, 19.143], [6.412, 3.41, 20.574], [9.043, 4.995, 19.238], [-0.146, 4.819, 14.922], [-0.154, 8.504, 22.915], [1.721, 6.75, 16.157], [-0.156, 5.007, 22.921], [-0.322, 6.713, 19.288], [8.999, -0.174, 20.9], [1.319, 1.507, 24.299], [4.979, -0.216, 19.412], [7.86, 3.255, 24.676], [7.821, 1.512, 22.712], [0.916, 8.438, 19.072], [8.912, 8.392, 19.149], [2.574, 1.514, 22.715], [6.477, -0.193, 20.912], [9.231, 3.256, 23.204], [2.255, 1.512, 20.618], [4.925, 3.684, 17.13], [-0.207, 3.301, 19.412], [7.526, 1.563, 20.566], [5.096, 8.505, 22.912], [6.118, 8.569, 19.171], [8.965, 3.205, 21.077], [2.572, 8.504, 22.719], [2.61, 3.256, 24.674], [7.818, 5.005, 22.719], [1.318, 5.005, 24.304], [4.954, 6.862, 19.3], [0.154, 9.353, 16.639], [7.531, 8.498, 20.613], [1.318, 8.505, 24.302], [2.313, 8.427, 20.612], [7.86, -0.241, 24.666], [7.859, 6.756, 24.677], [6.567, 8.505, 24.3], [8.967, 6.76, 21.08], [9.235, -0.243, 23.199], [5.419, 3.255, 24.725], [2.569, 5.005, 22.717], [6.569, 1.507, 24.296], [2.609, 6.755, 24.672], [3.984, -0.243, 23.201], [5.421, -0.242, 24.725], [0.169, 3.255, 24.731], [2.405, 5.008, 20.56], [6.567, 5.005, 24.302], [1.078, 4.927, 18.71], [4.832, 3.106, 19.29], [0.172, -0.243, 24.725], [0.169, 6.758, 24.735], [5.419, 6.757, 24.728], [8.75, 1.834, 18.93], [3.658, -0.29, 21.04], [1.188, 6.633, 20.726], [3.981, 3.256, 23.2], [7.821, 8.502, 22.717], [3.716, 3.214, 21.045], [-0.557, 6.538, 17.172], [-0.153, 1.508, 22.912], [3.982, 6.754, 23.201], [2.088, 9.431, 14.011], [1.094, 4.802, 16.504], [6.417, 6.677, 20.779], [1.125, -0.331, 20.778], [4.738, -0.343, 17.361], [8.636, 2.055, 16.931], [5.056, 8.976, 15.114], [6.387, 4.78, 16.837], [1.516, 0.368, 13.112], [0.113, 7.733, 15.806], [6.11, 1.455, 19.059], [7.767, 2.707, 15.185], [2.2, 3.02, 16.933], [3.845, 8.682, 16.658], [5.874, 7.604, 14.11], [4.83, 7.106, 17.145], [1.916, 1.816, 14.362], [-0.437, 3.255, 17.169], [2.647, 4.502, 14.986], [5.962, 5.912, 12.29], [3.575, 8.466, 19.022], [3.262, 2.819, 15.43], [6.454, 5.474, 18.576], [1.213, 3.37, 20.857], [-0.215, -0.441, 19.282], [3.716, 6.818, 21.041], [0.809, 1.536, 19.202], [2.559, 6.462, 12.078]]}, "run_times": ["melt and quench of 2 cells with the learned potential PET-MAD, 64 runs (168 atoms): 2,813 to 6,024 s each on 4 vCPUs (AMD EPYC, Intel Xeon).", "r²SCAN relaxation, 128 runs (168 atoms): 122 to 810 s each on 16 vCPUs (AMD EPYC, Intel Xeon).", "HSE06 single point, 4 runs (168 atoms): 427 to 714 s each on 16 vCPUs (AMD EPYC, Intel Xeon)."]}